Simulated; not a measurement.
{"title": "SiH₂Cl* + H* → SiH₂* + HCl(g), at an atom of a step's edge and the lower terrace's nearest (C–SiH₂Cl and Si–H) on otherwise H-covered 4H-SiC(0001) with bilayer steps", "sort": "elimination from an adsorbed fragment", "process": "epitaxy on 4H-SiC from the vapour, or its doping, pretreatment or contamination", "equation": "SiH₂Cl* + H* → SiH₂* + HCl(g)", "surface": "H-covered 4H-SiC(0001) with bilayer steps: the face that ends in Si, with a strip of the top bilayer, four zigzag chains wide, that runs along ⟨11-20⟩ and repeats every eight. The slab is two atomic layers thinner between the strips. The site is at the edge that ends in atoms with one dangling bond each. At the other edge, a top atom of Si is bonded to the lower terrace, and one of C bears two H. The terraces are far narrower than an off-axis wafer's, and only one of the polytype's two sorts of bilayer is on top. Each dangling bond bears H, except at the reacting site. The site is an atom of a step's edge and the lower terrace's nearest (C and Si), of which the first bears SiH₂Cl and the second H. In the equation, * marks a group on the surface.", "series": [{"series": "elimination from an adsorbed fragment, as the reaction changes (crystal: 4H-SiC; face: (0001) with bilayer steps; cover of the other sites: H; site: an atom of a step's edge and the lower terrace's nearest)", "what_changes": "the reaction", "here": "SiH₂Cl* + H* → SiH₂* + HCl(g), at an atom of a step's edge and the lower terrace's nearest (C–SiH₂Cl and Si–H)"}, {"series": "elimination from an adsorbed fragment, as the site changes (reaction: SiH₂Cl* + H* → SiH₂* + HCl(g); crystal: 4H-SiC; face: (0001) with bilayer steps; cover of the other sites: H)", "what_changes": "the site", "here": "at an atom of a step's edge and the lower terrace's nearest (C–SiH₂Cl and Si–H)"}, {"series": "elimination from an adsorbed fragment, as the face changes (reaction: SiH₂Cl* + H* → SiH₂* + HCl(g); crystal: 4H-SiC; cover of the other sites: H; site: an atom of a step's edge and the lower terrace's nearest)", "what_changes": "the face", "here": "(0001) with bilayer steps, at an atom of a step's edge and the lower terrace's nearest (C–SiH₂Cl and Si–H)"}], "method": {"slab": "The slab has 6 atomic layers, and was built at the bulk's r²SCAN+rVV10 lattice constants. Its lowest two layers are held, as is the underside's ending of H. The top's reconstruction and cover were chosen, and weren't tested against others. For this record DFT relaxed all but the 96 held atoms of the slab's 227 (Si₈₁C₈₀H₆₅Cl), in a periodic cell of 12.30 by 21.30 Å at 90° (2.62 nm²) that is 22.5 Å high.", "dft": "Plane-wave PAW DFT in our DFT code, with a cutoff of 510 eV (around which the plane waves fade out), the single k-point (0.25, 0.25), Gaussian smearing of 0.02 eV and a dipole correction. Each gas is one molecule in a box, at the same cutoff. Structures were converged on r²SCAN+rVV10's own forces, to 0.03 eV/Å unless a doubt says otherwise, by our optimiser, in which a learned potential only chooses the next point. Each energy is then a single point with a search for lower electronic states, magnetic ones included. The values in HSE06-D3(BJ), rev-vdW-DF2, RPBE and ωB97M-V are such single points on r²SCAN+rVV10's structures, and not those methods' own minima or saddles. RPBE has no dispersion term, so can put a state that dispersion binds, as it does a large adsorbed molecule, far too high.", "search": "Paths were searched with the potential PET-MAD (PET-MAD-S 1.6, learned from r²SCAN without spin), with D3(BJ) added. From 2 choices of reacting atoms it relaxed 95 poses with the bonds half made, tried to climb from 2 of them to saddles, and drove the bonds from 10 other starts, and found 11 paths, repeats included. The choices were of these sorts: the group's Cl leaves with the other site's H; the group's Cl leaves with the other site's H, and its Si atom bonds to that site. 2 of the lowest paths were then tried in DFT. The record gives one that runs downhill from the gas if there is one, and otherwise the lowest, preferring those without side reactions. Each saddle has a negative curvature in DFT, and was followed down on both sides. A lower path, or another reaction altogether, may exist.", "clusters": "A value “on a cluster” is the slab's in ωB97M-V, plus the named method's less ωB97M-V's on C6H21ClSi5, which is cut from each structure around the reacting atoms, with H on its 16 cut bonds. A gas is its own cluster. Those runs are our DFT code's, all-electron and scalar-relativistic, with the functionals in x2c-TZVPPall with added diffuse functions, and with no counterpoise correction. CCSD(T) is on restricted Hartree–Fock orbitals, with a frozen core and frozen natural orbitals, in x2c-TZVPPall, and MP2 adds the step to x2c-QZVPPall with diffuse functions, without extrapolating. Whatever the cluster leaves out, such as most of a molecule's binding by dispersion, stays the hybrid's. As a test of the cut, the change from r²SCAN+rVV10 to ωB97M-V in the barrier differs by 0.01 eV between cluster and slab, or 0% of that value.", "zero_point_terms": "They are harmonic, from the vibrations of 10 atoms at and around the reacting bonds, with all the others held. Each is for r²SCAN+rVV10's own states, and needn't suit a method whose value is between others."}, "known_errors": ["This sort of step hasn't been checked against measurements. Where 17 of our saddles' energies from the gas were set against experiments, mostly for small molecules on silicon and metals, r²SCAN+rVV10 was off by 0.38 eV on average (70% of their mean size), and too low in 16. On the same structures the error was 0.30 eV (55%) in rev-vdW-DF2, 0.28 eV (51%) in RPBE.", "In 94 random steps of this kind, a second search with two to four times the tries found a path more than 0.1 eV lower, or one with no barrier, in 6, where barriers averaged 1.0 eV. Six slower ones hadn't ended, and neither search can find a mechanism that wasn't among its routes.", "On our structures, mostly of non-metals, VASP's single points repeated 133 of r²SCAN+rVV10's barriers to 0.008 eV on average (1% of their mean size), and 159 reaction energies to 0.012 eV (1%). A finer k-mesh moved such values by under 0.01 eV on average (under 1%), and by 0.17 eV at most.", "Energies are electronic ones, extrapolated to no smearing, with no zero-point, thermal or entropy terms and no spin–orbit coupling. They hold for this slab and coverage, and the slab's size wasn't varied for this case."], "reacting_bonds": {"site_and_mechanism": "the group's Cl leaves with the other site's H", "bonds_to_form": ["Cl225–H223"], "bonds_to_break": ["Si224–Cl225", "Si50–H223"]}, "outcome": "One saddle was found on the path.", "values": [{"quantity": "barrier", "definition": "The energy of the saddle less that of the surface before the step.", "eV": {"r²SCAN+rVV10": 2.46, "CCSD(T) on a cluster": 2.8, "HSE06-D3(BJ)": 2.44, "rev-vdW-DF2": 2.26, "RPBE": 2.34, "ωB97M-V": 2.78}, "agreement": "The slab's 4 methods with dispersion span 0.52 eV, or 21% of r²SCAN+rVV10's value.", "zero_point_term_to_add_eV": {"r²SCAN+rVV10": -0.14}}, {"quantity": "reverse barrier", "definition": "The energy of the saddle less that of the path's end.", "eV": {"r²SCAN+rVV10": 1.01, "CCSD(T) on a cluster": 1.34, "HSE06-D3(BJ)": 1.1, "rev-vdW-DF2": 1.0, "RPBE": 1.28, "ωB97M-V": 1.25}, "agreement": "The slab's 4 methods with dispersion span 0.25 eV, or 25% of r²SCAN+rVV10's value.", "zero_point_term_to_add_eV": {"r²SCAN+rVV10": -0.05}}, {"quantity": "reaction energy", "definition": "The energy of the products apart less that of the surface before the step. It's negative where the step releases energy. The surface after was relaxed from this path's end, and may not be in its lowest form.", "eV": {"r²SCAN+rVV10": 1.6, "CCSD(T) on a cluster": 1.61, "HSE06-D3(BJ)": 1.55, "rev-vdW-DF2": 1.43, "RPBE": 1.01, "ωB97M-V": 1.69}, "agreement": "The slab's 4 methods with dispersion agree on the sign, and span 0.26 eV, or 16% of r²SCAN+rVV10's value. RPBE, without dispersion, has the same sign as r²SCAN+rVV10.", "zero_point_term_to_add_eV": {"r²SCAN+rVV10": -0.12}}, {"quantity": "reaction energy before anything leaves", "definition": "The energy of the path's end less that of the surface before the step.", "eV": {"r²SCAN+rVV10": 1.45, "CCSD(T) on a cluster": 1.46, "HSE06-D3(BJ)": 1.34, "rev-vdW-DF2": 1.27, "RPBE": 1.06, "ωB97M-V": 1.53}, "agreement": "The slab's 4 methods with dispersion agree on the sign, and span 0.26 eV, or 18% of r²SCAN+rVV10's value. RPBE, without dispersion, has the same sign as r²SCAN+rVV10.", "zero_point_term_to_add_eV": {"r²SCAN+rVV10": -0.09}}, {"quantity": "desorption energy of what leaves", "definition": "The energy of the products apart less that of the path's end. It includes the surface's relaxation afterwards, and no barrier to it was searched for.", "eV": {"r²SCAN+rVV10": 0.16, "CCSD(T) on a cluster": 0.16, "HSE06-D3(BJ)": 0.21, "rev-vdW-DF2": 0.16, "RPBE": -0.05, "ωB97M-V": 0.16}, "agreement": "The slab's 4 methods with dispersion agree on the sign, and span 0.05 eV, or 31% of r²SCAN+rVV10's value. RPBE, without dispersion, has the opposite sign to r²SCAN+rVV10.", "zero_point_term_to_add_eV": {"r²SCAN+rVV10": -0.03}}], "rate_constants": {"about": "log₁₀ of rates in s⁻¹ over one saddle at one site, by harmonic transition-state theory. Each takes its method's energies, and r²SCAN+rVV10's quantum vibrations of the atoms that the zero-point terms cover, with those under 50 cm⁻¹ raised to that. The spread is that of the methods with dispersion. It isn't the whole error, since tunnelling, other paths, anharmonic motion and the other atoms' entropy are left out. None is given where a barrier is too low for the theory, or from a molecule that the method binds by under 3kT. They haven't been checked against measurements, and aren't rates of growth or etching.", "tables": [{"of": "From the surface before the step over the saddle.", "rates": [{"celsius": 1100, "log10_per_second": {"r²SCAN+rVV10": 5.0, "CCSD(T) on a cluster": 3.8, "HSE06-D3(BJ)": 5.1, "rev-vdW-DF2": 5.8, "RPBE": 5.5, "ωB97M-V": 3.9}, "spread_in_decades": 2.0}, {"celsius": 1350, "log10_per_second": {"r²SCAN+rVV10": 6.4, "CCSD(T) on a cluster": 5.4, "HSE06-D3(BJ)": 6.5, "rev-vdW-DF2": 7.0, "RPBE": 6.8, "ωB97M-V": 5.4}, "spread_in_decades": 1.6}, {"celsius": 1600, "log10_per_second": {"r²SCAN+rVV10": 7.4, "CCSD(T) on a cluster": 6.5, "HSE06-D3(BJ)": 7.5, "rev-vdW-DF2": 7.9, "RPBE": 7.7, "ωB97M-V": 6.6}, "spread_in_decades": 1.4}]}]}, "notes": ["The search met a form of the surface 0.12 eV below the one that it began from, and energies count from the lower. A state that doesn't share that form may be too high by about as much."], "states": {"about": "All of these are r²SCAN+rVV10's, unless a key names another method. An atom's number is its place in the cell, and a bonded neighbour is any atom within about 1.3 times the sum of the covalent radii, which at a saddle can be a mere contact. Energies count from the surface before the step, with any arriving gas far away. An imaginary wavenumber is from DFT's curvature along a direction that the optimiser's model gave, so its size is a lower limit. Stiff vibrations are the harmonic ones above 1300 cm⁻¹, of the atoms around the reacting bonds alone. Bader's charges are left out where their basins were doubtful, and on a slab with covalent bonds between like atoms, where their signs can mislead. Löwdin's are on another scale, and are too positive by the electrons that their orbitals miss, as their mean shows. A slab's gap and edges are those of the whole thin slab at its k-points, surface states and underside included, so they aren't the material's own. Those points omit Γ, so they can overstate even the slab's gap, and serve only to compare states. Where a molecule has no bound empty level, its LUMO is a state of its box. The dipole is the whole cell's, and is positive where its positive end is on top.", "in_order": [{"state": "the surface before the step", "is": "a minimum", "energy_eV": 0.0, "lengths_Å": {"Cl225–H223": 3.41, "Si224–Cl225": 2.07, "Si50–H223": 1.48}, "stiff_vibrations_per_cm": [2214, 2233, 2329], "bonded_neighbours_Å": {"Si50": "H223 1.48, C85 1.87, C82 1.88, C86 1.89", "H223": "Si50 1.48", "Si224": "H227 1.46, H226 1.48, C30 1.90, Cl225 2.07", "Cl225": "Si224 2.07"}, "loewdin_charges_e": {"Si50": 0.97, "H223": -0.12, "Si224": 0.88, "Cl225": -0.26, "mean of all atoms": 0.04}, "gap_eV": {"r²SCAN+rVV10": 3.36, "HSE06-D3(BJ)": 3.98}, "band_edges_from_the_vacuum_eV": {"r²SCAN+rVV10": {"highest_filled": -6.07, "lowest_empty": -2.71}, "HSE06-D3(BJ)": {"highest_filled": -6.46, "lowest_empty": -2.48}}, "dipole_e_Å": -2.56}, {"state": "the path's start", "is": "a minimum", "energy_eV": 0.0, "lengths_Å": {"Cl225–H223": 3.41, "Si224–Cl225": 2.07, "Si50–H223": 1.48}, "stiff_vibrations_per_cm": [2214, 2233, 2329], "bonded_neighbours_Å": {"Si50": "H223 1.48, C85 1.87, C82 1.88, C86 1.89", "H223": "Si50 1.48", "Si224": "H227 1.46, H226 1.48, C30 1.90, Cl225 2.07", "Cl225": "Si224 2.07"}, "loewdin_charges_e": {"Si50": 0.97, "H223": -0.12, "Si224": 0.88, "Cl225": -0.26, "mean of all atoms": 0.04}, "gap_eV": {"r²SCAN+rVV10": 3.36, "HSE06-D3(BJ)": 3.98}, "dipole_e_Å": -2.56}, {"state": "the saddle", "is": "a saddle", "energy_eV": 2.46, "lengths_Å": {"Cl225–H223": 1.71, "Si224–Cl225": 2.84, "Si50–H223": 1.92}, "angles_deg": {"Si224–Cl225–H223": 37, "Si50–H223–Cl225": 146}, "imaginary_wavenumber_per_cm": 877, "stiff_vibrations_per_cm": [2264, 2286], "bonded_neighbours_Å": {"Si50": "C82 1.87, C86 1.87, C85 1.90", "H223": "Si224 1.79", "Si224": "H227 1.47, H226 1.47, H223 1.79, C30 1.89", "Cl225": "none"}, "loewdin_charges_e": {"Si50": 0.96, "H223": 0.06, "Si224": 0.73, "Cl225": -0.47, "mean of all atoms": 0.04}, "gap_eV": {"r²SCAN+rVV10": 2.89, "HSE06-D3(BJ)": 3.55}, "dipole_e_Å": -2.72}, {"state": "the path's end", "is": "a minimum", "energy_eV": 1.45, "lengths_Å": {"Cl225–H223": 1.29, "Si224–Cl225": 3.81, "Si50–H223": 4.11}, "stiff_vibrations_per_cm": [2201, 2238, 2814], "bonded_neighbours_Å": {"Si50": "C82 1.89, C86 1.89, C85 1.94, Si224 2.51", "H223": "Cl225 1.29", "Si224": "H227 1.48, H226 1.48, C30 1.94, Si50 2.51", "Cl225": "H223 1.29"}, "loewdin_charges_e": {"Si50": 0.81, "H223": 0.25, "Si224": 0.5, "Cl225": -0.19, "mean of all atoms": 0.04}, "gap_eV": {"r²SCAN+rVV10": 3.26, "HSE06-D3(BJ)": 3.89}, "dipole_e_Å": -2.57, "other_bonds_since_the_reactants": "Si50–Si224 formed"}, {"state": "the surface after the step", "is": "a minimum", "stiff_vibrations_per_cm": [2182, 2226], "bonded_neighbours_Å": {"Si50": "C82 1.88, C86 1.89, C85 1.93, Si224 2.50", "Si224": "H227 1.48, H226 1.49, C30 1.94, Si50 2.50"}, "loewdin_charges_e": {"Si50": 0.82, "Si224": 0.51, "mean of all atoms": 0.04}, "gap_eV": {"r²SCAN+rVV10": 3.26, "HSE06-D3(BJ)": 3.88}, "band_edges_from_the_vacuum_eV": {"r²SCAN+rVV10": {"highest_filled": -5.97, "lowest_empty": -2.71}, "HSE06-D3(BJ)": {"highest_filled": -6.35, "lowest_empty": -2.47}}, "dipole_e_Å": -2.41, "other_bonds_since_the_reactants": "Si50–Si224 formed"}, {"state": "the leaving gas", "is": "a molecule of HCl", "lengths_Å": {"Cl225–H223": 1.28}, "stiff_vibrations_per_cm": [2971], "bonded_neighbours_Å": {"H223": "Cl225 1.28", "Cl225": "H223 1.28"}, "loewdin_charges_e": {"H223": 0.28, "Cl225": -0.19, "mean of all atoms": 0.05}, "homo_lumo_gap_eV": {"r²SCAN+rVV10": 7.77, "HSE06-D3(BJ)": 8.29}}]}, "structures": {"about": "Positions in Å of the reacting groups and the atoms that hold them, with the vacuum along +z. The slab is periodic in its plane, so two bonded atoms may be printed a cell apart. The minima and saddles are r²SCAN+rVV10's.", "the path's start": "C30 4.61 9.72 12.23; Si50 3.04 12.43 10.20; C82 3.07 10.65 9.62; C85 1.53 13.33 9.58; C86 4.61 13.31 9.62; H223 2.91 12.47 11.67; Si224 4.73 11.24 13.36; Cl225 3.29 11.28 14.84; H226 6.03 11.19 14.08; H227 4.59 12.57 12.77", "the saddle": "C30 4.55 9.72 12.11; Si50 3.13 12.39 10.23; C82 3.07 10.63 9.61; C85 1.57 13.31 9.66; C86 4.63 13.32 9.61; H223 3.14 12.74 12.11; Si224 4.10 11.40 12.83; Cl225 2.73 13.84 13.36; H226 3.08 11.13 13.86; H227 5.23 12.15 13.39", "the path's end": "C30 4.51 9.79 12.11; Si50 3.15 12.36 10.30; C82 3.06 10.62 9.58; C85 1.58 13.30 9.66; C86 4.63 13.31 9.60; H223 2.23 14.99 13.32; Si224 3.92 11.59 12.55; Cl225 2.71 14.66 14.47; H226 2.85 11.49 13.58; H227 4.96 12.42 13.20"}, "run_times": ["relaxations with the learned potential PET-MAD and D3(BJ) (227 atoms): 46 s on 8 vCPUs (AMD EPYC).", "search for the step's paths with the learned potential PET-MAD and D3(BJ) (227 atoms): 2,763 s on 16 vCPUs (AMD EPYC).", "r²SCAN+rVV10 relaxation in our DFT code, with the learned potential PET-MAD choosing the steps, 2 runs (225 to 227 atoms): 64 to 261 s each on 16 vCPUs (AMD EPYC, AMD EPYC 9755).", "r²SCAN+rVV10 single point in our DFT code, with a search for lower electronic states, 6 runs (225 to 227 atoms): 190 to 607 s each on 16 vCPUs (AMD EPYC, AMD EPYC 9755, Intel Xeon).", "r²SCAN+rVV10 search for saddles and their ends in our DFT code, with the learned potential PET-MAD choosing the steps (227 atoms): 6,784 s on 16 vCPUs (Intel Xeon).", "r²SCAN+rVV10 relaxation of a molecule in our DFT code, with the learned potential PET-MAD choosing the steps (2 atoms): 28 s on 8 vCPUs (AMD EPYC 9755).", "r²SCAN+rVV10 single point of a molecule in our DFT code, with a search for lower electronic states (2 atoms): 28 s on 8 vCPUs (AMD EPYC 9755).", "rev-vdW-DF2 single point of a molecule in our DFT code, with a search for lower electronic states (2 atoms): 18 s on 8 vCPUs (AMD EPYC 9755).", "RPBE single point of a molecule in our DFT code, with a search for lower electronic states (2 atoms): 11 s on 8 vCPUs (AMD EPYC 9755).", "HSE06-D3(BJ) single point of a molecule in our DFT code, with a search for lower electronic states (2 atoms): 14 s on 8 vCPUs (AMD EPYC 9755).", "ωB97M-V single point of a molecule in our DFT code, with a search for lower electronic states (2 atoms): 55 s on 8 vCPUs (AMD EPYC 9755).", "rev-vdW-DF2 single point in our DFT code, with a search for lower electronic states (227 atoms): 234 s on 16 vCPUs (AMD EPYC).", "RPBE single point in our DFT code, with a search for lower electronic states (227 atoms): 114 s on 16 vCPUs (AMD EPYC).", "HSE06-D3(BJ) single point in our DFT code, with a search for lower electronic states (227 atoms): 1,263 s on 16 vCPUs (Intel Xeon).", "a run of our DFT code that needed more memory, 2 runs (225 to 227 atoms): 2,302 to 2,678 s each on 16 vCPUs (AMD EPYC 9755, Intel Xeon).", "ωB97M-V single point in our DFT code, with a search for lower electronic states (227 atoms): 2,388 s on 32 vCPUs (Intel Xeon).", "rev-vdW-DF2 single points on 4 structures in our DFT code, with a search for lower electronic states (227 atoms): 427 s on 16 vCPUs (AMD EPYC).", "RPBE single points on 4 structures in our DFT code, with a search for lower electronic states (227 atoms): 409 s on 16 vCPUs (AMD EPYC).", "HSE06-D3(BJ) single points on 4 structures in our DFT code, with a search for lower electronic states (227 atoms): 4,380 s on 16 vCPUs (AMD EPYC).", "ωB97M-V single points on 4 structures in our DFT code, with a search for lower electronic states (227 atoms): 13,288 s on 32 vCPUs (AMD EPYC 9755).", "r²SCAN+rVV10 force constants by finite differences in our DFT code, 5 runs (225 to 227 atoms): 794 to 4,834 s each on 16 vCPUs (AMD EPYC, Intel Xeon).", "r²SCAN+rVV10 force constants by finite differences in our DFT code (2 atoms): 44 s on 8 vCPUs (AMD EPYC 9755).", "single points of a molecule or a capped cluster in HSE06-D3(BJ), ωB97M-V, r²SCAN+rVV10, in a triple-zeta basis, in our DFT code, 5 runs (2 to 33 atoms): 3 to 60 s each on 8 vCPUs (Intel Xeon).", "CCSD(T) of a molecule or a capped cluster in a triple-zeta basis, with MP2 in a quadruple-zeta one, in our DFT code, 4 runs (31 to 33 atoms): 378 to 730 s each on 32 vCPUs (AMD EPYC 9755, Intel Xeon).", "CCSD(T) of a molecule or a capped cluster in a triple-zeta basis, with MP2 in a quadruple-zeta one, in our DFT code (2 atoms): 4 s on 8 vCPUs (Intel Xeon)."]}